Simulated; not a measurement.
{"formula": "Mn3Pd2Au4", "space_group": "P-1", "property": "Bader charges", "method": {"name": "r²SCAN, with Bader's analysis of the density", "program": "our DFT code", "known_error": "In our tests on over 100 crystals, our DFT code's and VASP's mean charges of an element differed by 0.01 e in the median, and by about 0.3 e at most, in perchlorates, where our DFT code's match a calculation with all the electrons."}, "notes": ["Sites are numbered by element in the order of the structure's list, and are given only where an element's atoms differ by 0.05 e or more.", "A Bader charge is not an oxidation state: in a salt it's usually smaller, and in an alloy it also counts how the atoms share the space.", "Our own script averages the atoms' charges, and gives any maximum of the density on a bond between two like atoms of a non-metal or metalloid to those atoms.", "Electrons between the atoms, as in an electride, count as an atom's unless the density has a maximum there.", "The values leave out spin–orbit coupling.", "The remaining notes are on the crystal's structure and ground state.", "r²SCAN can give a metal moments that are too large, or that the real one lacks, and can choose the wrong order.", "r²SCAN's large moments on Mn made several metals' volumes over 5% too large in our tests."], "caution": "The crystal's structure or ground state is in some doubt; see the notes after the results.", "values": {"mean_charges_e": {"Mn": 0.97, "Pd": -0.37, "Au": -0.54}, "charges_of_unlike_sites_e": {"Mn1": 0.98, "Mn2": 0.93, "Mn3": 1.0, "Au1": -0.55, "Au2": -0.56, "Au3": -0.55, "Au4": -0.5}, "mean_basin_volumes_Å3": {"Mn": 11.4, "Pd": 17.0, "Au": 19.4}}, "structure": {"cell": {"a": 4.871, "b": 7.586, "c": 8.434, "alpha": 71.84, "beta": 83.83, "gamma": 80.12}, "sites": [["Mn", "2i", 0.0466, 0.1938, 0.4497], ["Mn", "2i", 0.2893, 0.1266, 0.8937], ["Mn", "2i", 0.3843, 0.5252, 0.7862], ["Pd", "2i", 0.1453, 0.9748, 0.2235], ["Pd", "2i", 0.2675, 0.7533, 0.003], ["Au", "2i", 0.0595, 0.5857, 0.3256], ["Au", "2i", 0.1807, 0.356, 0.1097], ["Au", "2i", 0.3984, 0.9096, 0.667], ["Au", "2i", 0.4914, 0.3037, 0.5615]], "relaxed_in": "r²SCAN", "starting_structure": "a calculated one from the Alexandria database"}, "ground_state": {"method": "r²SCAN", "program": "our DFT code", "energy_above_hull_meV_per_atom": 45, "magnetic_order": "antiferromagnetic"}, "notes_on_the_results": {"notes": ["The remaining notes are on the crystal's structure and ground state.", "The crystal's relaxation began in space group C2/c with 18 atoms in the primitive cell, and didn't keep that symmetry.", "Against the structure on which the magnetic orders were first compared, the lowest one's relaxation strains the crystal by up to 7.1% and shifts atoms by up to 0.29 Å."]}, "run_times": {"this_property": ["Our DFT code, r²SCAN single point with Bader charges (36 atoms, 144 k-points, spin-polarised): 30 min on 16 vCPUs (Intel Xeon)."]}}